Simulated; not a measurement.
{"material": "amorphous Al₀.₈Er₀.₂O₁.₅ on 4H-SiC", "family": "amorphous insulators on GaN and silicon carbide", "design": {"channel": "4H-SiC", "host": "Al", "guest": "Er", "share": 0.2, "nitrogen": 0}, "what": "one periodic stack of amorphous Al₀.₈Er₀.₂O₁.₅ and 4H-SiC(0001), with two interfaces", "formula": "Al35Er9C120H24O78Si120", "method": "Quenched from the melt with the learned potential PET-MAD, and partly relaxed in r²SCAN (our DFT code) with the channel's inner planes held. The barriers use this stack's line-up, HSE06 edges for the channel, and dielectric-dependent PBE0 edges for the vibrating glass. The channel is two mirrored halves, whose backs are capped with hydrogen and face each other across a gap.", "check_against_measurements": {"summary": "Barriers for holes were compared with 18 photoemission values from three groups, mostly of simple oxides on GaN. A change of insulator within one group's values was 0.63 eV off, against 1.03 eV for predicting no change, but among the metal oxides alone it was hardly better than predicting no change. Barriers for electrons failed the same check (1.6 eV off, no better than no change), and oxynitrides, the interface's own dipole and the other properties are unchecked.", "properties": {"barrier for holes": {"bar": "missed, with an error in a change of 0.63 eV, where 0.5 was allowed and predicting no change gives 1.03", "least_change_taken_as_resolved": "0.65 eV"}}, "failed": {"barrier for electrons": "an error in a change of 1.63 eV, against a bar of 0.50 and 1.60 for predicting no change"}}, "known_limit": "Against 12 measured cases on GaN and SiC, ten of this method's conduction edges were within about 0.8 eV, as often high as low. MgO's was about 3 eV too low, and that of an oxide of Al and Ti 1.5 eV too high. So a change in the barrier for electrons between insulators was no better than predicting none. Where our DFT code holds a lanthanide's 4f shell in the core, it uses pslibrary's PAW files with an added f projector. That projector was set by agreement with VASP, so a repeat in VASP isn't wholly independent.", "caveats": ["The learned potential treated Er as Y. DFT has Er with its 4f shell in the core, so the edges leave out any 4f levels.", "By our own rule, a cell is partly crystallised if its cations' strongest Bragg peak is over half a perfect crystal's. Glassy ones have 0.15 to 0.4 of it, and some lie between.", "The hybrid's gaps of these glasses can miss those of real films by about 2 eV either way. Silica's is 9.9 eV against a measured 8.9 (Afanas'ev and Stesmans, 2000), and MgO's barriers on GaN are 2.3 eV for holes and 0.1 for electrons, against a measured 1.2 and 2.8 (Supardan and colleagues, 2019)."], "against_photoemission": "This very pair wasn't compared. In the check's Al₂O₃ on 4H-SiC, the insulator's conduction edge over the channel's valence edge is 0.82 eV below one group's measured value, and the barrier for holes is 0.71 eV above one group's measured value. This design may miss by another amount.", "quench_ps": 13.8, "partly_crystallised": false, "strongest_bragg_peak_of_the_cations": 0.218, "barriers_ev": {"electrons": 1.343, "holes": 2.334}, "r2scan_gap_at_one_k_point_ev": 2.942, "largest_force_left_ev_angstrom": 0.049, "structure_from_learned_potential": {"lattice_angstrom": [[9.228, 5.328, 0.0], [-9.228, 5.328, 0.0], [0.0, 0.0, 45.124]], "sites_fractional": [["Si", 0.0008, 0.5, 0.6083], ["Si", 0.1664, 0.8339, 0.6061], ["Si", 0.0025, 0.0002, 0.6051], ["Si", 0.1663, 0.3271, 0.61], ["Si", 0.334, 0.6683, 0.6095], ["Si", 0.3319, 0.1647, 0.6077], ["Si", 0.5094, 0.5054, 0.6091], ["Si", 0.67, 0.8406, 0.605], ["Si", 0.5019, 0.0064, 0.6086], ["Si", 0.6689, 0.3385, 0.6076], ["Si", 0.8371, 0.6718, 0.6057], ["Si", 0.8329, 0.1705, 0.6066], ["C", 0.1683, 0.6663, 0.5944], ["C", 0.3345, 0.0008, 0.5934], ["C", 0.1689, 0.1674, 0.5929], ["C", 0.3363, 0.5004, 0.597], ["C", 0.4988, 0.8363, 0.5945], ["C", 0.5004, 0.3356, 0.5949], ["C", 0.6683, 0.67, 0.5928], ["C", 0.837, 0.0057, 0.5926], ["C", 0.6666, 0.1704, 0.5931], ["C", 0.8361, 0.5031, 0.5934], ["C", 0.0023, 0.8347, 0.5917], ["C", 0.0037, 0.3351, 0.5942], ["Si", 0.1669, 0.6662, 0.5519], ["Si", 0.3338, 0.0002, 0.5516], ["Si", 0.1672, 0.1672, 0.5514], ["Si", 0.3338, 0.4999, 0.5528], ["Si", 0.4989, 0.8338, 0.5519], ["Si", 0.4999, 0.3339, 0.5521], ["Si", 0.6663, 0.6665, 0.5511], ["Si", 0.8341, 0.0015, 0.551], ["Si", 0.6663, 0.1672, 0.5515], ["Si", 0.834, 0.5002, 0.5515], ["Si", 0.0005, 0.8335, 0.5506], ["Si", 0.0009, 0.3336, 0.552], ["C", 0.1667, 0.5, 0.5377], ["C", 0.3333, 0.8333, 0.5377], ["C", 0.1667, 1.0, 0.5377], ["C", 0.3333, 0.3333, 0.5377], ["C", 0.5, 0.6667, 0.5377], ["C", 0.5, 0.1667, 0.5377], ["C", 0.6667, 0.5, 0.5377], ["C", 0.8333, 0.8333, 0.5377], ["C", 0.6667, 1.0, 0.5377], ["C", 0.8333, 0.3333, 0.5377], ["C", 0.0, 0.6667, 0.5377], ["C", 0.0, 0.1667, 0.5377], ["Si", 0.1667, 0.5, 0.4957], ["Si", 0.3333, 0.8333, 0.4957], ["Si", 0.1667, 1.0, 0.4957], ["Si", 0.3333, 0.3333, 0.4957], ["Si", 0.5, 0.6667, 0.4957], ["Si", 0.5, 0.1667, 0.4957], ["Si", 0.6667, 0.5, 0.4957], ["Si", 0.8333, 0.8333, 0.4957], ["Si", 0.6667, 1.0, 0.4957], ["Si", 0.8333, 0.3333, 0.4957], ["Si", 0.0, 0.6667, 0.4957], ["Si", 0.0, 0.1667, 0.4957], ["C", 0.1667, 0.6667, 0.4817], ["C", 0.3333, 0.0, 0.4817], ["C", 0.1667, 0.1667, 0.4817], ["C", 0.3333, 0.5, 0.4817], ["C", 0.5, 0.8333, 0.4817], ["C", 0.5, 0.3333, 0.4817], ["C", 0.6667, 0.6667, 0.4817], ["C", 0.8333, 0.0, 0.4817], ["C", 0.6667, 0.1667, 0.4817], ["C", 0.8333, 0.5, 0.4817], ["C", 0.0, 0.8333, 0.4817], ["C", 0.0, 0.3333, 0.4817], ["Si", 0.1667, 0.6667, 0.4399], ["Si", 0.3333, 0.0, 0.4399], ["Si", 0.1667, 0.1667, 0.4399], ["Si", 0.3333, 0.5, 0.4399], ["Si", 0.5, 0.8333, 0.4399], ["Si", 0.5, 0.3333, 0.4399], ["Si", 0.6667, 0.6667, 0.4399], ["Si", 0.8333, 0.0, 0.4399], ["Si", 0.6667, 0.1667, 0.4399], ["Si", 0.8333, 0.5, 0.4399], ["Si", 0.0, 0.8333, 0.4399], ["Si", 0.0, 0.3333, 0.4399], ["C", 1.0, 0.5, 0.4261], ["C", 0.1667, 0.8333, 0.4261], ["C", 0.0, 0.0, 0.4261], ["C", 0.1667, 0.3333, 0.4261], ["C", 0.3333, 0.6667, 0.4261], ["C", 0.3333, 0.1667, 0.4261], ["C", 0.5, 0.5, 0.4261], ["C", 0.6667, 0.8333, 0.4261], ["C", 0.5, 1.0, 0.4261], ["C", 0.6667, 0.3333, 0.4261], ["C", 0.8333, 0.6667, 0.4261], ["C", 0.8333, 0.1667, 0.4261], ["Si", 1.0, 0.5, 0.3841], ["Si", 0.1667, 0.8333, 0.3841], ["Si", 0.0, 0.0, 0.3841], ["Si", 0.1667, 0.3333, 0.3841], ["Si", 0.3333, 0.6667, 0.3841], ["Si", 0.3333, 0.1667, 0.3841], ["Si", 0.5, 0.5, 0.3841], ["Si", 0.6667, 0.8333, 0.3841], ["Si", 0.5, 1.0, 0.3841], ["Si", 0.6667, 0.3333, 0.3841], ["Si", 0.8333, 0.6667, 0.3841], ["Si", 0.8333, 0.1667, 0.3841], ["C", 0.1667, 0.6667, 0.3701], ["C", 0.3333, 0.0, 0.3701], ["C", 0.1667, 0.1667, 0.3701], ["C", 0.3333, 0.5, 0.3701], ["C", 0.5, 0.8333, 0.3701], ["C", 0.5, 0.3333, 0.3701], ["C", 0.6667, 0.6667, 0.3701], ["C", 0.8333, 0.0, 0.3701], ["C", 0.6667, 0.1667, 0.3701], ["C", 0.8333, 0.5, 0.3701], ["C", 0.0, 0.8333, 0.3701], ["C", 0.0, 0.3333, 0.3701], ["H", 0.1667, 0.6667, 0.3464], ["H", 0.3333, 0.0, 0.3464], ["H", 0.1667, 0.1667, 0.3464], ["H", 0.3333, 0.5, 0.3464], ["H", 0.5, 0.8333, 0.3464], ["H", 0.5, 0.3333, 0.3464], ["H", 0.6667, 0.6667, 0.3464], ["H", 0.8333, 0.0, 0.3464], ["H", 0.6667, 0.1667, 0.3464], ["H", 0.8333, 0.5, 0.3464], ["H", 0.0, 0.8333, 0.3464], ["H", 0.0, 0.3333, 0.3464], ["Si", 0.0026, 0.5027, 0.0001], ["Si", 0.1695, 0.8342, 1.0], ["Si", 0.0016, 0.0022, 0.9986], ["Si", 0.1617, 0.3362, 0.002], ["Si", 0.3349, 0.6699, 0.0016], ["Si", 0.3303, 0.1779, 0.9971], ["Si", 0.5001, 0.506, 0.0009], ["Si", 0.6698, 0.8386, 0.9989], ["Si", 0.502, 0.0065, 0.0011], ["Si", 0.6662, 0.335, 0.0008], ["Si", 0.8381, 0.6649, 0.9986], ["Si", 0.8328, 0.17, 0.9998], ["C", 0.1681, 0.6692, 0.0147], ["C", 0.3325, 0.0067, 0.0121], ["C", 0.165, 0.1698, 0.0137], ["C", 0.3315, 0.5027, 0.0148], ["C", 0.5012, 0.8371, 0.0138], ["C", 0.4995, 0.3366, 0.0133], ["C", 0.6723, 0.6713, 0.0128], ["C", 0.8356, 0.0036, 0.0131], ["C", 0.6664, 0.1693, 0.0146], ["C", 0.8345, 0.5001, 0.0138], ["C", 0.0018, 0.8339, 0.0125], ["C", 0.9972, 0.3358, 0.0147], ["Si", 0.1668, 0.6671, 0.0562], ["Si", 0.3329, 0.0017, 0.0552], ["Si", 0.1664, 0.1669, 0.0556], ["Si", 0.3329, 0.5005, 0.0564], ["Si", 0.5003, 0.8339, 0.0559], ["Si", 0.4994, 0.3334, 0.0555], ["Si", 0.6685, 0.6678, 0.0552], ["Si", 0.834, 0.0006, 0.0553], ["Si", 0.6667, 0.167, 0.0562], ["Si", 0.8336, 0.5001, 0.0558], ["Si", 0.0, 0.8332, 0.0552], ["Si", 0.9991, 0.3336, 0.0562], ["C", 0.1667, 0.5, 0.0696], ["C", 0.3333, 0.8333, 0.0696], ["C", 0.1667, 1.0, 0.0696], ["C", 0.3333, 0.3333, 0.0696], ["C", 0.5, 0.6667, 0.0696], ["C", 0.5, 0.1667, 0.0696], ["C", 0.6667, 0.5, 0.0696], ["C", 0.8333, 0.8333, 0.0696], ["C", 0.6667, 1.0, 0.0696], ["C", 0.8333, 0.3333, 0.0696], ["C", 0.0, 0.6667, 0.0696], ["C", 0.0, 0.1667, 0.0696], ["Si", 0.1667, 0.5, 0.1116], ["Si", 0.3333, 0.8333, 0.1116], ["Si", 0.1667, 1.0, 0.1116], ["Si", 0.3333, 0.3333, 0.1116], ["Si", 0.5, 0.6667, 0.1116], ["Si", 0.5, 0.1667, 0.1116], ["Si", 0.6667, 0.5, 0.1116], ["Si", 0.8333, 0.8333, 0.1116], ["Si", 0.6667, 1.0, 0.1116], ["Si", 0.8333, 0.3333, 0.1116], ["Si", 0.0, 0.6667, 0.1116], ["Si", 0.0, 0.1667, 0.1116], ["C", 0.1667, 0.6667, 0.1256], ["C", 0.3333, 0.0, 0.1256], ["C", 0.1667, 0.1667, 0.1256], ["C", 0.3333, 0.5, 0.1256], ["C", 0.5, 0.8333, 0.1256], ["C", 0.5, 0.3333, 0.1256], ["C", 0.6667, 0.6667, 0.1256], ["C", 0.8333, 0.0, 0.1256], ["C", 0.6667, 0.1667, 0.1256], ["C", 0.8333, 0.5, 0.1256], ["C", 0.0, 0.8333, 0.1256], ["C", 0.0, 0.3333, 0.1256], ["Si", 0.1667, 0.6667, 0.1674], ["Si", 0.3333, 0.0, 0.1674], ["Si", 0.1667, 0.1667, 0.1674], ["Si", 0.3333, 0.5, 0.1674], ["Si", 0.5, 0.8333, 0.1674], ["Si", 0.5, 0.3333, 0.1674], ["Si", 0.6667, 0.6667, 0.1674], ["Si", 0.8333, 0.0, 0.1674], ["Si", 0.6667, 0.1667, 0.1674], ["Si", 0.8333, 0.5, 0.1674], ["Si", 0.0, 0.8333, 0.1674], ["Si", 0.0, 0.3333, 0.1674], ["C", 1.0, 0.5, 0.1812], ["C", 0.1667, 0.8333, 0.1812], ["C", 0.0, 0.0, 0.1812], ["C", 0.1667, 0.3333, 0.1812], ["C", 0.3333, 0.6667, 0.1812], ["C", 0.3333, 0.1667, 0.1812], ["C", 0.5, 0.5, 0.1812], ["C", 0.6667, 0.8333, 0.1812], ["C", 0.5, 1.0, 0.1812], ["C", 0.6667, 0.3333, 0.1812], ["C", 0.8333, 0.6667, 0.1812], ["C", 0.8333, 0.1667, 0.1812], ["Si", 1.0, 0.5, 0.2232], ["Si", 0.1667, 0.8333, 0.2232], ["Si", 0.0, 0.0, 0.2232], ["Si", 0.1667, 0.3333, 0.2232], ["Si", 0.3333, 0.6667, 0.2232], ["Si", 0.3333, 0.1667, 0.2232], ["Si", 0.5, 0.5, 0.2232], ["Si", 0.6667, 0.8333, 0.2232], ["Si", 0.5, 1.0, 0.2232], ["Si", 0.6667, 0.3333, 0.2232], ["Si", 0.8333, 0.6667, 0.2232], ["Si", 0.8333, 0.1667, 0.2232], ["C", 0.1667, 0.6667, 0.2372], ["C", 0.3333, 0.0, 0.2372], ["C", 0.1667, 0.1667, 0.2372], ["C", 0.3333, 0.5, 0.2372], ["C", 0.5, 0.8333, 0.2372], ["C", 0.5, 0.3333, 0.2372], ["C", 0.6667, 0.6667, 0.2372], ["C", 0.8333, 0.0, 0.2372], ["C", 0.6667, 0.1667, 0.2372], ["C", 0.8333, 0.5, 0.2372], ["C", 0.0, 0.8333, 0.2372], ["C", 0.0, 0.3333, 0.2372], ["H", 0.1667, 0.6667, 0.2609], ["H", 0.3333, 0.0, 0.2609], ["H", 0.1667, 0.1667, 0.2609], ["H", 0.3333, 0.5, 0.2609], ["H", 0.5, 0.8333, 0.2609], ["H", 0.5, 0.3333, 0.2609], ["H", 0.6667, 0.6667, 0.2609], ["H", 0.8333, 0.0, 0.2609], ["H", 0.6667, 0.1667, 0.2609], ["H", 0.8333, 0.5, 0.2609], ["H", 0.0, 0.8333, 0.2609], ["H", 0.0, 0.3333, 0.2609], ["O", 0.1535, 0.8264, 0.6425], ["Er", 0.7083, 0.0055, 0.6814], ["O", 0.8369, 0.8722, 0.9145], ["O", 0.0239, 0.7011, 0.6869], ["O", 0.822, 0.177, 0.9641], ["O", 0.972, 0.5213, 0.7365], ["Al", 0.3044, 0.6946, 0.7816], ["O", 0.1377, 0.613, 0.916], ["O", 0.8984, 0.7536, 0.8258], ["O", 0.012, 0.0027, 0.963], ["Al", 0.7677, 0.6899, 0.9016], ["O", 0.882, 0.613, 0.9096], ["Al", 0.1301, 0.5853, 0.8757], ["O", 0.4078, 0.845, 0.7577], ["O", 0.9452, 0.7817, 0.7369], ["Al", 0.0944, 0.9617, 0.729], ["Al", 0.3758, 0.9211, 0.7262], ["O", 0.6798, 0.8511, 0.6408], ["Al", 0.6945, 0.1847, 0.9412], ["Al", 0.6197, 0.2245, 0.7165], ["Al", 0.2452, 0.901, 0.8898], ["O", 0.8374, 0.8218, 0.6857], ["O", 0.2549, 0.5338, 0.8638], ["O", 0.3224, 0.6662, 0.6469], ["O", 0.2261, 0.5363, 0.7595], ["O", 0.9899, 0.4886, 0.645], ["O", 0.5486, 0.5298, 0.6468], ["O", 0.3132, 0.8976, 0.6891], ["O", 0.0975, 0.2882, 0.8044], ["Al", 0.7904, 0.359, 0.8752], ["O", 0.539, 0.7281, 0.9104], ["O", 0.1838, 0.8181, 0.9628], ["O", 0.6808, 0.3515, 0.644], ["O", 0.1647, 0.7616, 0.8631], ["Er", 0.9708, 0.3813, 0.7885], ["O", 0.8786, 0.0406, 0.8435], ["Al", 0.6829, 0.888, 0.926], ["Al", 0.3882, 0.1302, 0.7698], ["Al", 0.7297, 0.0703, 0.8404], ["O", 0.2382, 0.6169, 0.6982], ["O", 0.3176, 0.2021, 0.9614], ["O", 0.0572, 0.0893, 0.7481], ["Al", 0.0333, 0.6932, 0.9354], ["O", 0.8807, 0.2291, 0.7545], ["Al", 0.1907, 0.7223, 0.6715], ["O", 0.9441, 0.1288, 0.6889], ["O", 0.5595, 0.0353, 0.7153], ["O", 0.4876, 0.5148, 0.9661], ["Al", 0.3575, 0.848, 0.9475], ["Al", 0.5368, 0.0116, 0.8845], ["O", 0.5404, 0.6131, 0.7561], ["Al", 0.9577, 0.1625, 0.7277], ["Er", 0.7273, 0.7624, 0.7288], ["Al", 0.485, 0.568, 0.9303], ["O", 0.7409, 0.3289, 0.914], ["O", 0.5854, 0.569, 0.8179], ["Al", 0.229, 0.2741, 0.9393], ["O", 0.7691, 0.9808, 0.7298], ["Al", 0.8846, 0.9149, 0.8177], ["O", 0.5711, 0.9123, 0.8565], ["O", 0.5028, 0.0205, 0.6452], ["Al", 0.5469, 0.4191, 0.6814], ["Er", 0.4856, 0.6758, 0.8557], ["O", 0.6979, 0.6873, 0.8675], ["Al", 0.1183, 0.5011, 0.7264], ["Al", 0.3838, 0.6015, 0.6799], ["Al", 0.1313, 0.1634, 0.7846], ["Er", 0.4743, 0.2291, 0.8403], ["Al", 0.5769, 0.6835, 0.7918], ["O", 0.1051, 0.8781, 0.9143], ["O", 0.5662, 0.2109, 0.7547], ["O", 0.502, 0.0086, 0.964], ["Er", 0.3398, 0.4201, 0.7422], ["O", 0.8579, 0.6441, 0.9622], ["O", 0.8396, 0.6954, 0.6416], ["O", 0.6699, 0.3292, 0.9639], ["O", 0.7111, 0.4346, 0.8514], ["Er", 0.1326, 0.2876, 0.8561], ["O", 0.1233, 0.0122, 0.6905], ["Al", 0.0853, 0.137, 0.668], ["O", 0.1606, 0.2982, 0.6457], ["O", 0.1206, 0.3392, 0.7219], ["O", 0.5655, 0.7338, 0.6888], ["O", 0.435, 0.7032, 0.8067], ["O", 0.1505, 0.3464, 0.9654], ["O", 0.3179, 0.2497, 0.7732], ["O", 0.8191, 0.1792, 0.6428], ["O", 0.4035, 0.4519, 0.6948], ["O", 0.6239, 0.5317, 0.9194], ["O", 0.7775, 0.2807, 0.6956], ["O", 0.3271, 0.1525, 0.6439], ["Er", 0.142, 0.8442, 0.8181], ["O", 0.7359, 0.8608, 0.7918], ["Al", 0.8281, 0.3377, 0.6597], ["O", 0.3296, 0.676, 0.9635], ["Al", 0.6948, 0.7172, 0.6612], ["O", 0.269, 0.9943, 0.743], ["O", 0.3927, 0.0549, 0.8732], ["O", 0.0247, 0.5155, 0.9636], ["O", 0.0089, 0.991, 0.6413], ["O", 0.6609, 0.0381, 0.9158], ["Al", 0.7408, 0.4753, 0.9355], ["Al", 0.9964, 0.8381, 0.6664], ["Al", 0.9044, 0.6165, 0.7166], ["O", 0.6636, 0.8443, 0.9634], ["O", 0.7093, 0.5287, 0.7044], ["O", 0.3783, 0.8829, 0.9101], ["O", 0.2969, 0.4539, 0.9228], ["O", 0.1429, 0.6657, 0.7983], ["O", 0.1188, 0.1599, 0.9108], ["Al", 0.0223, 0.9832, 0.9248], ["O", 0.0676, 0.0067, 0.8055], ["O", 0.6793, 0.1747, 0.8646], ["Er", 0.6671, 0.0402, 0.7662], ["O", 0.9717, 0.4211, 0.866], ["Al", 0.7364, 0.6024, 0.8387], ["Al", 0.1788, 0.5127, 0.9436], ["Al", 0.3935, 0.0686, 0.6681], ["O", 0.3212, 0.2864, 0.8504], ["O", 0.7525, 0.1669, 0.8073], ["O", 0.49, 0.2328, 0.692], ["O", 0.3676, 0.056, 0.8055]]}, "structure_after_r2scan": {"lattice_angstrom": [[9.228, 5.328, 0.0], [-9.228, 5.328, 0.0], [0.0, 0.0, 45.124]], "sites_fractional": [["Si", 0.9989, 0.4962, 0.6084], ["Si", 0.165, 0.8306, 0.6063], ["Si", 0.0012, 0.9971, 0.6052], ["Si", 0.1647, 0.3237, 0.6101], ["Si", 0.3325, 0.665, 0.6097], ["Si", 0.3307, 0.1615, 0.6079], ["Si", 0.5073, 0.5014, 0.609], ["Si", 0.6683, 0.8371, 0.6053], ["Si", 0.5003, 0.003, 0.6085], ["Si", 0.6677, 0.335, 0.6077], ["Si", 0.8357, 0.6688, 0.6057], ["Si", 0.8312, 0.1664, 0.6068], ["C", 0.1668, 0.6633, 0.5945], ["C", 0.3328, 0.9977, 0.5934], ["C", 0.1677, 0.1646, 0.593], ["C", 0.3348, 0.4975, 0.597], ["C", 0.4978, 0.8333, 0.5945], ["C", 0.4992, 0.3323, 0.5949], ["C", 0.6667, 0.667, 0.5929], ["C", 0.8354, 0.0021, 0.5928], ["C", 0.6656, 0.1673, 0.5931], ["C", 0.8347, 0.5005, 0.5934], ["C", 0.0012, 0.8321, 0.5918], ["C", 0.0021, 0.3317, 0.5943], ["Si", 0.1667, 0.6656, 0.552], ["Si", 0.3333, 0.9997, 0.5517], ["Si", 0.167, 0.1666, 0.5515], ["Si", 0.3335, 0.4993, 0.5529], ["Si", 0.4987, 0.8333, 0.5521], ["Si", 0.4997, 0.3332, 0.5522], ["Si", 0.6661, 0.6661, 0.5513], ["Si", 0.834, 0.001, 0.5512], ["Si", 0.6661, 0.1668, 0.5516], ["Si", 0.8338, 0.4999, 0.5516], ["Si", 0.0004, 0.8331, 0.5507], ["Si", 0.0006, 0.333, 0.5521], ["C", 0.1667, 0.5, 0.5377], ["C", 0.3333, 0.8333, 0.5377], ["C", 0.1667, 1.0, 0.5377], ["C", 0.3333, 0.3333, 0.5377], ["C", 0.5, 0.6667, 0.5377], ["C", 0.5, 0.1667, 0.5377], ["C", 0.6667, 0.5, 0.5377], ["C", 0.8333, 0.8333, 0.5377], ["C", 0.6667, 1.0, 0.5377], ["C", 0.8333, 0.3333, 0.5377], ["C", 0.0, 0.6667, 0.5377], ["C", 0.0, 0.1667, 0.5377], ["Si", 0.1667, 0.5, 0.4957], ["Si", 0.3333, 0.8333, 0.4957], ["Si", 0.1667, 1.0, 0.4957], ["Si", 0.3333, 0.3333, 0.4957], ["Si", 0.5, 0.6667, 0.4957], ["Si", 0.5, 0.1667, 0.4957], ["Si", 0.6667, 0.5, 0.4957], ["Si", 0.8333, 0.8333, 0.4957], ["Si", 0.6667, 1.0, 0.4957], ["Si", 0.8333, 0.3333, 0.4957], ["Si", 0.0, 0.6667, 0.4957], ["Si", 0.0, 0.1667, 0.4957], ["C", 0.1667, 0.6667, 0.4817], ["C", 0.3333, 0.0, 0.4817], ["C", 0.1667, 0.1667, 0.4817], ["C", 0.3333, 0.5, 0.4817], ["C", 0.5, 0.8333, 0.4817], ["C", 0.5, 0.3333, 0.4817], ["C", 0.6667, 0.6667, 0.4817], ["C", 0.8333, 0.0, 0.4817], ["C", 0.6667, 0.1667, 0.4817], ["C", 0.8333, 0.5, 0.4817], ["C", 0.0, 0.8333, 0.4817], ["C", 0.0, 0.3333, 0.4817], ["Si", 0.1667, 0.6667, 0.4399], ["Si", 0.3333, 0.0, 0.4399], ["Si", 0.1667, 0.1667, 0.4399], ["Si", 0.3333, 0.5, 0.4399], ["Si", 0.5, 0.8333, 0.4399], ["Si", 0.5, 0.3333, 0.4399], ["Si", 0.6667, 0.6667, 0.4399], ["Si", 0.8333, 0.0, 0.4399], ["Si", 0.6667, 0.1667, 0.4399], ["Si", 0.8333, 0.5, 0.4399], ["Si", 0.0, 0.8333, 0.4399], ["Si", 0.0, 0.3333, 0.4399], ["C", 1.0, 0.5, 0.4261], ["C", 0.1667, 0.8333, 0.4261], ["C", 0.0, 0.0, 0.4261], ["C", 0.1667, 0.3333, 0.4261], ["C", 0.3333, 0.6667, 0.4261], ["C", 0.3333, 0.1667, 0.4261], ["C", 0.5, 0.5, 0.4261], ["C", 0.6667, 0.8333, 0.4261], ["C", 0.5, 1.0, 0.4261], ["C", 0.6667, 0.3333, 0.4261], ["C", 0.8333, 0.6667, 0.4261], ["C", 0.8333, 0.1667, 0.4261], ["Si", 1.0, 0.5, 0.3841], ["Si", 0.1667, 0.8333, 0.3841], ["Si", 0.0, 0.0, 0.3841], ["Si", 0.1667, 0.3333, 0.3841], ["Si", 0.3333, 0.6667, 0.3841], ["Si", 0.3333, 0.1667, 0.3841], ["Si", 0.5, 0.5, 0.3841], ["Si", 0.6667, 0.8333, 0.3841], ["Si", 0.5, 1.0, 0.3841], ["Si", 0.6667, 0.3333, 0.3841], ["Si", 0.8333, 0.6667, 0.3841], ["Si", 0.8333, 0.1667, 0.3841], ["C", 0.1667, 0.6667, 0.3701], ["C", 0.3333, 0.0, 0.3701], ["C", 0.1667, 0.1667, 0.3701], ["C", 0.3333, 0.5, 0.3701], ["C", 0.5, 0.8333, 0.3701], ["C", 0.5, 0.3333, 0.3701], ["C", 0.6667, 0.6667, 0.3701], ["C", 0.8333, 0.0, 0.3701], ["C", 0.6667, 0.1667, 0.3701], ["C", 0.8333, 0.5, 0.3701], ["C", 0.0, 0.8333, 0.3701], ["C", 0.0, 0.3333, 0.3701], ["H", 0.1667, 0.6667, 0.3464], ["H", 0.3333, 0.0, 0.3464], ["H", 0.1667, 0.1667, 0.3464], ["H", 0.3333, 0.5, 0.3464], ["H", 0.5, 0.8333, 0.3464], ["H", 0.5, 0.3333, 0.3464], ["H", 0.6667, 0.6667, 0.3464], ["H", 0.8333, 0.0, 0.3464], ["H", 0.6667, 0.1667, 0.3464], ["H", 0.8333, 0.5, 0.3464], ["H", 0.0, 0.8333, 0.3464], ["H", 0.0, 0.3333, 0.3464], ["Si", 0.0011, 0.5004, 0.0001], ["Si", 0.1684, 0.8315, 0.9999], ["Si", 0.0002, 0.9991, 0.9985], ["Si", 0.1605, 0.3327, 0.0019], ["Si", 0.3331, 0.666, 0.0015], ["Si", 0.3295, 0.175, 0.9972], ["Si", 0.4996, 0.5036, 0.0007], ["Si", 0.6682, 0.8356, 0.9987], ["Si", 0.5013, 0.0043, 0.001], ["Si", 0.665, 0.3318, 0.0007], ["Si", 0.8363, 0.662, 0.9982], ["Si", 0.8317, 0.1671, 0.9994], ["C", 0.1671, 0.6667, 0.0147], ["C", 0.3321, 0.0044, 0.012], ["C", 0.1637, 0.1669, 0.0137], ["C", 0.3306, 0.4996, 0.0146], ["C", 0.4998, 0.8346, 0.0135], ["C", 0.499, 0.3346, 0.0132], ["C", 0.671, 0.6691, 0.0128], ["C", 0.8345, 0.001, 0.013], ["C", 0.6657, 0.1668, 0.0145], ["C", 0.8331, 0.4976, 0.0138], ["C", 0.0008, 0.8316, 0.0123], ["C", 0.9963, 0.3335, 0.0145], ["Si", 0.1665, 0.6664, 0.0562], ["Si", 0.3327, 0.0013, 0.0551], ["Si", 0.1661, 0.1664, 0.0555], ["Si", 0.3326, 0.4999, 0.0562], ["Si", 0.5, 0.8335, 0.0557], ["Si", 0.4994, 0.3331, 0.0553], ["Si", 0.6684, 0.6674, 0.0551], ["Si", 0.8339, 0.0002, 0.0551], ["Si", 0.6665, 0.1665, 0.056], ["Si", 0.8333, 0.4995, 0.0557], ["Si", 0.9998, 0.8327, 0.0551], ["Si", 0.9988, 0.3331, 0.056], ["C", 0.1667, 0.5, 0.0696], ["C", 0.3333, 0.8333, 0.0696], ["C", 0.1667, 1.0, 0.0696], ["C", 0.3333, 0.3333, 0.0696], ["C", 0.5, 0.6667, 0.0696], ["C", 0.5, 0.1667, 0.0696], ["C", 0.6667, 0.5, 0.0696], ["C", 0.8333, 0.8333, 0.0696], ["C", 0.6667, 1.0, 0.0696], ["C", 0.8333, 0.3333, 0.0696], ["C", 0.0, 0.6667, 0.0696], ["C", 0.0, 0.1667, 0.0696], ["Si", 0.1667, 0.5, 0.1116], ["Si", 0.3333, 0.8333, 0.1116], ["Si", 0.1667, 1.0, 0.1116], ["Si", 0.3333, 0.3333, 0.1116], ["Si", 0.5, 0.6667, 0.1116], ["Si", 0.5, 0.1667, 0.1116], ["Si", 0.6667, 0.5, 0.1116], ["Si", 0.8333, 0.8333, 0.1116], ["Si", 0.6667, 1.0, 0.1116], ["Si", 0.8333, 0.3333, 0.1116], ["Si", 0.0, 0.6667, 0.1116], ["Si", 0.0, 0.1667, 0.1116], ["C", 0.1667, 0.6667, 0.1256], ["C", 0.3333, 0.0, 0.1256], ["C", 0.1667, 0.1667, 0.1256], ["C", 0.3333, 0.5, 0.1256], ["C", 0.5, 0.8333, 0.1256], ["C", 0.5, 0.3333, 0.1256], ["C", 0.6667, 0.6667, 0.1256], ["C", 0.8333, 0.0, 0.1256], ["C", 0.6667, 0.1667, 0.1256], ["C", 0.8333, 0.5, 0.1256], ["C", 0.0, 0.8333, 0.1256], ["C", 0.0, 0.3333, 0.1256], ["Si", 0.1667, 0.6667, 0.1674], ["Si", 0.3333, 0.0, 0.1674], ["Si", 0.1667, 0.1667, 0.1674], ["Si", 0.3333, 0.5, 0.1674], ["Si", 0.5, 0.8333, 0.1674], ["Si", 0.5, 0.3333, 0.1674], ["Si", 0.6667, 0.6667, 0.1674], ["Si", 0.8333, 0.0, 0.1674], ["Si", 0.6667, 0.1667, 0.1674], ["Si", 0.8333, 0.5, 0.1674], ["Si", 0.0, 0.8333, 0.1674], ["Si", 0.0, 0.3333, 0.1674], ["C", 1.0, 0.5, 0.1812], ["C", 0.1667, 0.8333, 0.1812], ["C", 0.0, 0.0, 0.1812], ["C", 0.1667, 0.3333, 0.1812], ["C", 0.3333, 0.6667, 0.1812], ["C", 0.3333, 0.1667, 0.1812], ["C", 0.5, 0.5, 0.1812], ["C", 0.6667, 0.8333, 0.1812], ["C", 0.5, 1.0, 0.1812], ["C", 0.6667, 0.3333, 0.1812], ["C", 0.8333, 0.6667, 0.1812], ["C", 0.8333, 0.1667, 0.1812], ["Si", 1.0, 0.5, 0.2232], ["Si", 0.1667, 0.8333, 0.2232], ["Si", 0.0, 0.0, 0.2232], ["Si", 0.1667, 0.3333, 0.2232], ["Si", 0.3333, 0.6667, 0.2232], ["Si", 0.3333, 0.1667, 0.2232], ["Si", 0.5, 0.5, 0.2232], ["Si", 0.6667, 0.8333, 0.2232], ["Si", 0.5, 1.0, 0.2232], ["Si", 0.6667, 0.3333, 0.2232], ["Si", 0.8333, 0.6667, 0.2232], ["Si", 0.8333, 0.1667, 0.2232], ["C", 0.1667, 0.6667, 0.2372], ["C", 0.3333, 0.0, 0.2372], ["C", 0.1667, 0.1667, 0.2372], ["C", 0.3333, 0.5, 0.2372], ["C", 0.5, 0.8333, 0.2372], ["C", 0.5, 0.3333, 0.2372], ["C", 0.6667, 0.6667, 0.2372], ["C", 0.8333, 0.0, 0.2372], ["C", 0.6667, 0.1667, 0.2372], ["C", 0.8333, 0.5, 0.2372], ["C", 0.0, 0.8333, 0.2372], ["C", 0.0, 0.3333, 0.2372], ["H", 0.1667, 0.6667, 0.2609], ["H", 0.3333, 0.0, 0.2609], ["H", 0.1667, 0.1667, 0.2609], ["H", 0.3333, 0.5, 0.2609], ["H", 0.5, 0.8333, 0.2609], ["H", 0.5, 0.3333, 0.2609], ["H", 0.6667, 0.6667, 0.2609], ["H", 0.8333, 0.0, 0.2609], ["H", 0.6667, 0.1667, 0.2609], ["H", 0.8333, 0.5, 0.2609], ["H", 0.0, 0.8333, 0.2609], ["H", 0.0, 0.3333, 0.2609], ["O", 0.1508, 0.8209, 0.6428], ["Er", 0.7117, 0.995, 0.6813], ["O", 0.8314, 0.8539, 0.9148], ["O", 0.0201, 0.6936, 0.6868], ["O", 0.8197, 0.172, 0.9638], ["O", 0.9675, 0.5093, 0.7362], ["Al", 0.3024, 0.6871, 0.7817], ["O", 0.1328, 0.5961, 0.9152], ["O", 0.8931, 0.7373, 0.8257], ["O", 0.0114, 0.9992, 0.9628], ["Al", 0.7623, 0.6715, 0.9019], ["O", 0.8749, 0.5921, 0.91], ["Al", 0.1227, 0.5637, 0.8751], ["O", 0.4114, 0.8383, 0.7579], ["O", 0.9391, 0.7696, 0.7363], ["Al", 0.0907, 0.9483, 0.7289], ["Al", 0.3759, 0.9109, 0.7261], ["O", 0.6764, 0.8438, 0.6412], ["Al", 0.6833, 0.1642, 0.9414], ["Al", 0.6172, 0.2092, 0.7164], ["Al", 0.236, 0.8776, 0.8899], ["O", 0.8339, 0.8181, 0.6854], ["O", 0.2478, 0.512, 0.8626], ["O", 0.3197, 0.6607, 0.6471], ["O", 0.2302, 0.5312, 0.7592], ["O", 0.9866, 0.4814, 0.6449], ["O", 0.5454, 0.5222, 0.6468], ["O", 0.311, 0.8885, 0.6892], ["O", 0.0885, 0.2683, 0.8043], ["Al", 0.7799, 0.3371, 0.8745], ["O", 0.5352, 0.7103, 0.9099], ["O", 0.1834, 0.8133, 0.9628], ["O", 0.6796, 0.345, 0.644], ["O", 0.1563, 0.7397, 0.8629], ["Er", 0.949, 0.3441, 0.7897], ["O", 0.8765, 0.0262, 0.8437], ["Al", 0.677, 0.8705, 0.9256], ["Al", 0.3845, 0.1172, 0.7697], ["Al", 0.7231, 0.0487, 0.8402], ["O", 0.2316, 0.6042, 0.6981], ["O", 0.316, 0.1974, 0.9614], ["O", 0.0519, 0.073, 0.7483], ["Al", 0.0257, 0.6727, 0.9366], ["O", 0.871, 0.21, 0.7541], ["Al", 0.1871, 0.7138, 0.6717], ["O", 0.9434, 0.1209, 0.6891], ["O", 0.5601, 0.0212, 0.7146], ["O", 0.4897, 0.5139, 0.9659], ["Al", 0.3555, 0.8417, 0.948], ["Al", 0.5289, 0.99, 0.8841], ["O", 0.5394, 0.6028, 0.756], ["Al", 0.9553, 0.1484, 0.7279], ["Er", 0.7228, 0.7475, 0.7278], ["Al", 0.4791, 0.5495, 0.9295], ["O", 0.7258, 0.3054, 0.9132], ["O", 0.5797, 0.5589, 0.8183], ["Al", 0.2186, 0.2586, 0.9393], ["O", 0.7659, 0.9648, 0.7296], ["Al", 0.8806, 0.8993, 0.8178], ["O", 0.5656, 0.8901, 0.8565], ["O", 0.4988, 0.0148, 0.6449], ["Al", 0.5429, 0.409, 0.6816], ["Er", 0.4796, 0.6553, 0.8547], ["O", 0.6922, 0.6683, 0.8677], ["Al", 0.1151, 0.4897, 0.7273], ["Al", 0.3793, 0.5915, 0.6802], ["Al", 0.1286, 0.1476, 0.7845], ["Er", 0.4645, 0.206, 0.8409], ["Al", 0.5726, 0.6724, 0.7917], ["O", 0.0969, 0.8596, 0.9142], ["O", 0.5616, 0.1921, 0.7545], ["O", 0.5019, 0.0062, 0.9634], ["Er", 0.3376, 0.4121, 0.7427], ["O", 0.8557, 0.6391, 0.962], ["O", 0.8375, 0.691, 0.6416], ["O", 0.6667, 0.3202, 0.9639], ["O", 0.7013, 0.4132, 0.8503], ["Er", 0.1263, 0.269, 0.855], ["O", 0.1208, 0.0033, 0.6906], ["Al", 0.0857, 0.1315, 0.6681], ["O", 0.1588, 0.2932, 0.6458], ["O", 0.1174, 0.3269, 0.7238], ["O", 0.5619, 0.7227, 0.6891], ["O", 0.4296, 0.689, 0.8071], ["O", 0.146, 0.3388, 0.9652], ["O", 0.3141, 0.2378, 0.7722], ["O", 0.8167, 0.1712, 0.643], ["O", 0.3993, 0.4409, 0.6955], ["O", 0.6153, 0.5102, 0.9185], ["O", 0.7756, 0.2714, 0.6957], ["O", 0.3245, 0.1471, 0.6441], ["Er", 0.1395, 0.8336, 0.8192], ["O", 0.7301, 0.8509, 0.7925], ["Al", 0.8257, 0.3295, 0.6598], ["O", 0.3264, 0.669, 0.9634], ["Al", 0.6913, 0.7084, 0.6613], ["O", 0.2657, 0.9807, 0.7429], ["O", 0.3815, 0.0292, 0.872], ["O", 0.0231, 0.514, 0.9633], ["O", 0.0077, 0.9864, 0.6414], ["O", 0.6546, 0.0201, 0.9153], ["Al", 0.732, 0.4548, 0.9346], ["Al", 0.9935, 0.8317, 0.6663], ["Al", 0.9014, 0.6054, 0.7164], ["O", 0.6619, 0.8405, 0.9633], ["O", 0.7065, 0.5239, 0.7036], ["O", 0.373, 0.8669, 0.9103], ["O", 0.2915, 0.4384, 0.9225], ["O", 0.1447, 0.6679, 0.7976], ["O", 0.1121, 0.1439, 0.9105], ["Al", 0.0171, 0.9672, 0.9249], ["O", 0.0632, 0.9903, 0.8054], ["O", 0.6686, 0.153, 0.8636], ["Er", 0.662, 0.0191, 0.7652], ["O", 0.9621, 0.4005, 0.8657], ["Al", 0.7301, 0.5851, 0.8387], ["Al", 0.1779, 0.5041, 0.9434], ["Al", 0.3885, 0.0589, 0.668], ["O", 0.3092, 0.2598, 0.8495], ["O", 0.7492, 0.1469, 0.8069], ["O", 0.4885, 0.2226, 0.6922], ["O", 0.3619, 0.0452, 0.8057]]}, "definitions": "The barrier for holes is the channel's valence edge less the insulator's, and that for electrons is the insulator's conduction edge less the channel's. By our own rule, the glass's valence edge passes over one filled level for every 20 anions, which in oxides usually puts it 0.2 to 0.7 eV under the highest, and with nitrogen can put it further. Its conduction edge passes over up to as many empty levels that are spread over fewer than ten atoms.", "run_times": ["r²SCAN and HSE06 on the channel's crystal in our DFT code (8 atoms): 8 s on 16 vCPUs (Intel Xeon).", "melt, quench and vibrations of the glass with PET-MAD, 6 runs (115 atoms): 2,138 to 3,420 s each on 4 vCPUs (AMD EPYC).", "r²SCAN relaxation of the glass in our DFT code, 6 runs (115 atoms): 118 to 234 s each on 16 vCPUs (AMD EPYC, Intel Xeon).", "levels of the glass in our DFT code, once with HSE06 and twice with dielectric-dependent PBE0, 6 runs (115 atoms): 159 to 412 s each on 16 vCPUs (AMD EPYC, Intel Xeon).", "melt and quench of the insulator on the channel with PET-MAD, 10 runs (290 atoms): 1,156 to 3,574 s each on 16 vCPUs (AMD EPYC, Intel Xeon).", "r²SCAN relaxation of the stack in our DFT code, 10 runs (386 atoms): 184 to 381 s each on 16 vCPUs (AMD EPYC, Intel Xeon)."]}